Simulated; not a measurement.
{"formula": "Cs2PaU2S6", "space_group": "C2/m", "property": "orbital make-up of the electronic states", "method": {"name": "r²SCAN+rVV10, with Löwdin's projections of the states", "program": "our DFT code", "known_error": "In our tests on 61 crystals, our DFT code and VASP agreed within 0.05 eV on a centre and 1 point on a share nine times in ten, but another choice of orbitals often changes a share by 10 to 60% of itself, and typically moves a centre by 0.1 eV, or by 0.3 for an early metal's d and 0.7 for a metal's p."}, "notes": ["Our DFT code projects the states on free atoms' orbitals, made orthogonal by Löwdin's method, and our own script averages over energy, so counts and shares are approximate.", "A shell's centre is the mean energy of the middle 80% of its filled states, over all its element's atoms, and its marks are the means around their 10% and 90% points. Its count includes its share of the bonds, so a formally empty shell has one too.", "Energies are from the valence-band top, and states are counted down to −12 eV, or −17 for Cs 5p, Pa 6d, U 6d and S 3p. A shell may have gaps between its marks, so its centre is a mean and needn't be a level. Weight in a distant band can pull a mark far out, and the centre too.", "In reality the 5f states of Pa and U are much changed by spin–orbit coupling and by correlation, which are left out, so their figures are only a rough guide.", "The shares of the highest filled and the lowest empty state are means over any states that are degenerate with them. Those within 0.3 eV can differ, since a flatter band nearby can outweigh that state.", "The rest of the states lies in shells that aren't named, such as most elements' outer s, or in no orbital, as between the atoms. Most metals' empty p shells aren't projected on, so their neighbours' counts and shares take in part of that weight.", "The empty d shell of Cs isn't projected on, so the other atoms' shares take in part of that weight.", "The d shells of Pa and U are wide enough to take in part of the neighbours' states, so their weight in the filled states can be too high.", "These states are calculated without spin–orbit coupling, which would split Cs 5p.", "The remaining notes are on the crystal's structure and ground state.", "Few compounds of Pa have been made, so a missing competing phase is likelier than usual.", "A partly filled 5f shell has several states in r²SCAN, and a calculation can end in one that is up to 0.1 eV per atom above the lowest, with another gap and another ranking of the magnetic orders.", "The ground state's moments on protactinium and uranium are the spins alone, without the orbital moments that spin–orbit coupling brings. The real moments on protactinium and uranium, and their order, may be quite different, or they may vanish.", "r²SCAN puts the filled 5f levels of protactinium and uranium too high and the empty ones too low, so the real gap may be much wider than r²SCAN's.", "The ground state's two gaps alone don't show whether spin–orbit coupling has inverted the bands.", "With spin–orbit coupling a gap in r²SCAN+rVV10 is usually too narrow, unless the bands are inverted, so it needn't be nearer the real one than the gap without.", "r²SCAN+rVV10 can choose the wrong magnetic order, or give one to a crystal that really has none."], "caution": "The crystal's structure or ground state is in some doubt; see the notes after the results.", "structure": {"cell": {"a": 7.07, "b": 12.209, "c": 8.559, "beta": 105.98}, "sites": [["Cs", "4g", 0, 0.1681, 0], ["Pa", "2c", 0, 0, 0.5], ["U", "4h", 0, 0.3343, 0.5], ["S", "4i", 0.2641, 0, 0.3166], ["S", "8j", 0.224, 0.164, 0.6824]], "relaxed_in": "r²SCAN+rVV10", "starting_structure": "a calculated one from the Alexandria database"}, "values": {"filled_shells": {"Cs 5p": {"electrons_per_atom": 6.0, "centre_eV": -9.91, "lower_mark_eV": -10.3, "upper_mark_eV": -9.6}, "Pa 6d": {"electrons_per_atom": 2.4, "centre_eV": null, "lower_mark_eV": null, "upper_mark_eV": -2.3}, "Pa 5f": {"electrons_per_atom": 1.8, "centre_eV": -1.19, "lower_mark_eV": -3.6, "upper_mark_eV": 0.0}, "U 6d": {"electrons_per_atom": 2.0, "centre_eV": null, "lower_mark_eV": null, "upper_mark_eV": -2.5}, "U 5f": {"electrons_per_atom": 3.1, "centre_eV": -0.57, "lower_mark_eV": -2.9, "upper_mark_eV": -0.1}, "S 3p": {"electrons_per_atom": 4.6, "centre_eV": -3.66, "lower_mark_eV": -4.7, "upper_mark_eV": -2.8}}, "shares_within_0.3_eV_of_the_valence_band_top_percent": {"U 5f": 60, "Pa 5f": 27, "U 6d": 4, "S 3p": 4, "Pa 6d": 3, "the rest": 2}, "shares_within_0.3_eV_of_the_conduction_band_bottom_percent": {"U 6d": 36, "Pa 5f": 21, "U 5f": 12, "Pa 6d": 11, "S 3p": 10, "the rest": 11}, "shares_of_the_highest_filled_state_percent": {"Pa 5f": 71, "U 5f": 20, "S 3p": 3, "U 6d": 2, "Pa 6d": 2, "the rest": 2}, "shares_of_the_lowest_empty_state_percent": {"U 6d": 49, "Pa 6d": 20, "S 3p": 13, "U 5f": 1, "the rest": 17}, "other_spins_edge_below_the_valence_band_top_eV": 2.67, "other_spins_edge_above_the_conduction_band_bottom_eV": 0.44, "top_and_bottom_have_opposite_spins": false}, "ground_state": {"method": "r²SCAN+rVV10", "program": "our DFT code", "energy_above_hull_meV_per_atom": 22, "magnetic_order": "ferromagnetic", "kind_of_order_is_decided_in_this_method": false}, "notes_on_the_results": {"notes": ["Part of Pa 6d lies far down, among the s bands, which pull its lower mark down to −13.4 eV, and can pull its centre too, which comes out at −5.38 eV, so neither is given as a value.", "Part of U 6d lies far down, among the s bands, which pull its lower mark down to −13.4 eV, and can pull its centre too, which comes out at −5.21 eV, so neither is given as a value.", "The highest energy at which Cs 5p holds most of the states is −9.59 eV, and the next band begins 4.15 eV above that.", "The remaining notes are on the crystal's structure and ground state.", "The magnetic order is undecided, since the lowest states are too close to rank with confidence.", "The gap depends on the order: in r²SCAN+rVV10 and on the same k-points, another state, with opposed spins and no net moment, has a gap that is 0.09 eV wider."]}, "run_times": {"this_property": ["Our DFT code, r²SCAN+rVV10 single point with density of states (11 atoms, 100 k-points, 700-point k-mesh for the density of states, spin-polarised): 2.7 min on 16 vCPUs (Intel Xeon)."]}}